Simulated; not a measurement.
{"formula": "ZrZn12", "space_group": "I4/mmm", "property": "Bader charges", "method": {"name": "r²SCAN, with Bader's analysis of the density", "program": "our DFT code", "known_error": "In our tests on over 100 crystals, our DFT code's and VASP's mean charges of an element differed by 0.01 e in the median, and by about 0.3 e at most, in perchlorates, where our DFT code's match a calculation with all the electrons."}, "notes": ["Sites are numbered by element in the order of the structure's list, and are given only where an element's atoms differ by 0.05 e or more.", "A Bader charge is not an oxidation state: in a salt it's usually smaller, and in an alloy it also counts how the atoms share the space.", "Our own script averages the atoms' charges, and gives any maximum of the density on a bond between two like atoms of a non-metal or metalloid to those atoms.", "Electrons between the atoms, as in an electride, count as an atom's unless the density has a maximum there."], "structure": {"cell": {"a": 8.578, "c": 5.145}, "sites": [["Zr", "2a", 0, 0, 0], ["Zn", "8f", 0.25, 0.25, 0.25], ["Zn", "8i", 0.352, 0, 0], ["Zn", "8j", 0.2872, 0.5, 0]], "relaxed_in": "r²SCAN", "starting_structure": "a calculated one, made by putting other elements into a structure from the Materials Project or the Crystallography Open Database and relaxing it with the learned potential PET-OMat"}, "values": {"mean_charges_e": {"Zr": 1.43, "Zn": -0.12}, "charges_of_unlike_sites_e": {"Zn1": -0.12, "Zn2": -0.07, "Zn3": -0.16}, "mean_basin_volumes_Å3": {"Zr": 16.6, "Zn": 14.4}}, "ground_state": {"method": "r²SCAN", "program": "our DFT code", "energy_above_hull_meV_per_atom": 0, "magnetic_order": "none"}, "run_times": {"this_property": ["Our DFT code, r²SCAN single point with Bader charges (13 atoms, 500 k-points): 38 s on 4 vCPUs (AMD EPYC)."]}}